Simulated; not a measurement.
{"formula": "Sb2Se3", "space_group": "R-3m", "property": "barrier to an ion's migration", "of": {"ion": "Se", "charge": -2, "mechanism": "vacancy", "path": "the easiest that leads in all three directions"}, "method": {"name": "r²SCAN+rVV10 in a supercell, on paths from nudged elastic bands in the learned potential PET-MAD", "program": "The DFT code, with UPET 0.3.1 and ASE 3.30 for the paths", "known_error": "For doubly charged ions in crystals without moments we have compared only four barriers with measurements, which plain r²SCAN missed by 0.1 to 0.3 eV, three of them too low."}, "notes": ["The barrier is the least energy, above the lowest form of one isolated vacancy, at which the hops that were found join into one network in three directions. The energy to make the vacancy, its binding to other defects, and zero-point motion are left out.", "The potential's own figures come from structures that the learned potential PET-MAD relaxed and DFT didn't. The potential was trained on r²SCAN, and has no notion of charge.", "An element's sites are numbered in the order in which the structure lists them.", "The search follows a limited number of forms and hops, and can miss a lower path.", "Fixed settings of the search for hops, unless a run says otherwise: BFGS relaxes the defect's forms to 0.015 eV/Å or for 150 steps, whichever comes first. Each hop is first relaxed halfway along, in up to 5 of the roomiest ways past the atoms in between. Only hops that may bear on a barrier, and a few more, get a band, by one of those ways. Another way gets one only if its middle lies below that band's top, so a lower way can be missed. A band starts with 5 to 9 images between its ends, and has springs of 1 eV/Å² and the improved tangent. FIRE moves it to 0.3 eV/Å or for 25 steps, and then, with its top image climbing and looser limits for the others, to 0.04 eV/Å or for 80 steps. A band that passes a resting place is split there. A top image that hasn't settled is then moved on its own, by BFGS. A hop is given up if its ends relax to other places, if over 0.12 eV/Å is left on its top image, or if an atom jumps over 2.2 Å between images. In a larger cell BFGS relaxes each form and saddle to 0.01 eV/Å or for 110 steps, with a saddle kept from moving along its unstable mode, or along its band if none is found. It counts as lost there if its fastest atom's distance to one of its 4 nearest neighbours changes by over 0.3 Å. Any band still running 120 minutes into the search is stopped, and so is any relaxation at 180 minutes.", "Fixed settings of the denser bands in PET-MAD: up to 12 hops that still have no saddle, and may decide the easiest path or the barrier that was asked for, get such bands from two starts, and keep the lower. Those have 7 to 35 images between their ends, whatever number the run has set, and springs of 5 eV/Å². FIRE moves them whole for up to 250 steps, and only then do their top images climb, by BFGS. They are given up 220 minutes into the search, and in this potential the search's other two limits on time are 180 minutes longer than usual.", "Fixed settings of DFT's correction of a hop: it takes up to 10 quasi-Newton steps, which start from the potential's force constants and move no atom over 0.2 Å. They end once the next is predicted to change the energy by under 0.02 eV, or 0.06 after the last that is allowed, and that change is added. A saddle whose first forces reach 0.15 eV/Å (rms) is also tested by a step off it, if any step is left.", "The values leave out spin–orbit coupling.", "The remaining notes are on the crystal's structure and ground state.", "With spin–orbit coupling a gap in r²SCAN+rVV10 is usually too narrow, so it needn't be nearer the real one than the gap without."], "caution": "Some of these results are doubtful; see the notes after them.", "values": {"barrier_in_all_three_directions_eV": 1.52, "hops_calculated_in_DFT": [{"between": "Se1 and Se2", "length_Å": 4.14, "saddle_above_the_lowest_form_eV": 1.52}], "energy_above_the_lowest_form_eV": {"Se1": 0.0, "Se2": 0.19}, "neighbours_of_the_moving_ion": {"at_the_limiting_saddle": "2 Sb at 2.50 to 2.86 Å and 3 Se at 3.36 to 3.86 Å", "nearest_other_atom_there": "Sb at 3.38 Å", "nearest_Sb_when_it_is_on_its_lattice_site": "3 at 2.79 Å"}, "by_the_learned_potential_alone": {"barrier_in_all_three_directions_without_size_correction_eV": 1.84, "energies_along_the_limiting_hop_without_size_correction_eV": [0.0, 0.39, 1.44, 1.84, 1.78, 1.62, 1.2, 0.43, 0.12], "limiting_hop_bows_by_Å": 0.6}}, "structure": {"cell": {"a": 4.03, "c": 28.992}, "sites": [["Sb", "6c", 0, 0, 0.3981], ["Se", "3a", 0, 0, 0], ["Se", "6c", 0, 0, 0.2153]], "relaxed_in": "r²SCAN+rVV10", "starting_structure": "a calculated one from the Open Quantum Materials Database"}, "ground_state": {"method": "r²SCAN+rVV10", "program": "dft", "energy_above_hull_meV_per_atom": 17, "magnetic_order": "none"}, "notes_on_the_results": {"notes": ["The supercell has 80 atoms and repeats every 13.4 Å, with the crystal's lattice held. The vacancy is made by removing Se²⁻, against a uniform background charge, so no polaron goes with it. The crystal's gap is too narrow to tell whether the vacancy keeps that charge, or passes some of it to the bands.", "As the potential relaxes it in this supercell, without DFT, the vacancy is lowest at Se1. It is 0.08 eV higher at Se2.", "The path also needs 1 other kind of hop, with a lower saddle, which this calculation left to the potential.", "The barrier isn't corrected for the strain between the defect and its periodic copies, which is often worth 0.1 eV. The potential's correction, from a cell of 320 atoms (21.0 Å), wasn't applied, since its energies shift there against each other by up to 0.17 eV, which for an anion's vacancy may come from a change of its charge in the potential, and not from strain. By a sum over point charges, the charge's interaction with its copies makes the barrier too high by about 0.5 eV divided by the static permittivity, which wasn't calculated.", "On the potential's vacancy and saddle, r²SCAN+rVV10 found forces of 0.13 eV/Å (rms). Relaxing them in r²SCAN+rVV10 moved atoms by up to 0.15 Å. That took 1 step for the vacancy and 1 step for the saddle.", "Of 6 candidate hops, the potential has a finished band for each. With no correction for the cell's size, it has the limiting hop's top at 1.84 eV. The lowest hops that this calculation left to the potential are one from Se2 to Se2, of 3.66 Å, with its top at 0.67 eV; one from Se1 to Se1, of 4.03 Å along a, at 1.31 eV; one from Se2 to Se2, of 4.03 Å along a, at 1.39 eV.", "The easiest path, which crosses the crystal in the ab plane, takes 0.52 eV, by a calculation that rests partly on structures which only the potential relaxed.", "To the potential this lattice is squeezed, with a mean pressure of 1.0 GPa, which can shift its own values.", "In the supercell the potential has 0.67 eV for the saddle that limits its own easiest path, and on the same structures, with no atom moved, a second potential, PET-OMat, has 1.01 eV.", "The remaining notes are on the crystal's structure and ground state.", "The crystal lies 17 meV per atom above another structure of this formula, a measured one (COD 1537807) in space group Pnma, whose strongest bonds, judged by their lengths, form chains.", "In r²SCAN+rVV10, a gap as narrow as this crystal's is often half the real one, or less."]}, "run_times": {"this_property": ["The learned potential PET-MAD, relaxations and nudged elastic bands for a vacancy's hops, then single points of the smaller cell in PET-OMat (79 atoms, at least 6 paths, minima and saddles relaxed again with 319 atoms): 79 min on 16 vCPUs (AMD EPYC).", "The learned potential PET-MAD, finite-difference Hessian to precondition DFT's steps, 3 runs (79 atoms): 49 to 52 s each on 4 vCPUs, summing to 2.5 min.", "r²SCAN+rVV10 single point, 13 runs (79 atoms, 4 k-points, charged cell): 16 to 37 s each on 16 vCPUs (AMD EPYC), summing to 5.6 min.", "Together these used 23 vCPU-hours."]}}